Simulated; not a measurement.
{"formula": "MgSiAsP", "space_group": "I2_12_12_1", "property": "electric field gradients and quadrupole couplings", "method": {"name": "r²SCAN", "program": "dft", "known_error": "In our tests on 74 crystals, 83 quadrupole couplings of various elements lay typically 10% from the measured ones, and within 25% four times in five, though small ones can be far off."}, "notes": ["The gradients are for atoms at rest. Vzz is the tensor's principal value of largest size. A coupling is the size of eQVzz/h, for the isotope's tabulated quadrupole moment Q (Stone, IAEA, INDC(NDS)-0833, 2021).", "The remaining notes are on the crystal's structure and ground state.", "The gap in r²SCAN is typically 20 to 30% too narrow, by our tests."], "caution": "Some of these results are doubtful; see the notes after them.", "structure": {"cell": {"a": 5.78, "b": 5.853, "c": 10.44}, "sites": [["Mg", "4c", 0, 0.25, 0.1172], ["Si", "4c", 0, 0.25, 0.621], ["As", "4a", 0.2838, 0, 0.25], ["P", "4b", 0.25, 0.5452, 0]], "relaxed_in": "r²SCAN", "starting_structure": "a calculated one, made by putting other elements into a structure from the Materials Project or the Crystallography Open Database and relaxing it with the learned potential PET-OMat"}, "values": {"sites": {"Mg": {"Vzz_1e21_V_per_m2": 1.25, "asymmetry": 0.29, "isotope": "25Mg", "quadrupole_coupling_size_MHz": 6.01, "highest_NQR_line_MHz": 1.77}, "Si": {"Vzz_1e21_V_per_m2": -0.34, "asymmetry": 0.49}, "As": {"Vzz_1e21_V_per_m2": -16.6, "asymmetry": 0.9, "Vzz_axis": "at 86° to its shortest bond (to Si)", "isotope": "75As", "quadrupole_coupling_size_MHz": 125, "highest_NQR_line_MHz": 70.4}, "P": {"Vzz_1e21_V_per_m2": -7.03, "asymmetry": 0.86}}}, "ground_state": {"method": "r²SCAN", "program": "dft", "energy_above_hull_meV_per_atom": 5, "magnetic_order": "none"}, "notes_on_the_results": {"notes": ["By Löwdin's projections, As's p orbital along the axis of Vzz holds 1.68 electrons, and the two across it 1.24 each on average. These counts move charge from anions to cations, so they compare only between sites with like neighbours, and to about 0.03 electron. In our tests such counts followed large changes of a gradient, but not always those of about 10%.", "Where the asymmetry is near 1, Vzz's sign and axis say little."]}, "run_times": {"this_property": ["r²SCAN single point with electric field gradients (8 atoms, 245 k-points): 9 s on 4 vCPUs (AMD EPYC).", "r²SCAN single point (8 atoms, 245 k-points): 18 s on 4 vCPUs (AMD EPYC).", "Together these used 1.8 vCPU-minutes."]}}